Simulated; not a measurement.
{"formula": "SnTe", "space_group": "Fm-3m", "property": "dilute substitutional solute", "of": {"solute": "Co"}, "method": {"name": "r²SCAN+rVV10 supercell, relaxed in a fixed cell and corrected for its strain", "program": "dft", "known_error": "In pure non-magnetic metals, plain r²SCAN missed 22 measured heats of solution by 0.13 eV on average and up to 0.5, 32 changes of volume by 0.6 Å³ and up to 3.8, with transition metals' the worst, and 18 bindings with a vacancy by 0.07 eV and up to 0.2, and all three heats at saturation were 0.3 to 0.7 eV too high; no compound was checked."}, "notes": ["Those differ slightly, which adds to the error of any difference between the runs, and can by itself fail a check.", "One atom of Co took the place of one of Sn or Te in a supercell of 64 atoms that repeats every 12.7 Å, and the atoms were relaxed in the fixed cell. Each of two unlike sites was calculated.", "The values leave out spin–orbit coupling.", "The remaining notes are on the crystal's structure and ground state.", "The ground state's two gaps alone don't show whether spin–orbit coupling has inverted the bands."], "caution": "Some of these results are doubtful; see the notes after them.", "structure": {"cell": {"a": 6.328}, "sites": [["Sn", "4a", 0, 0, 0], ["Te", "4b", 0.5, 0.5, 0.5]], "relaxed_in": "r²SCAN+rVV10", "starting_structure": "a measured one from the Crystallography Open Database"}, "values": {"replaces": "Sn", "heat_of_solution_from_its_element_eV": 0.96, "chemical_potential_of_the_replaced_atom_for_that_heat_from_its_element_eV": -0.49, "heat_of_solution_at_saturation_eV": 1.23, "change_of_volume_Å3_per_solute_atom": -18.8, "solute_moment_μB": 2.2}, "ground_state": {"method": "r²SCAN+rVV10", "program": "dft", "energy_above_hull_meV_per_atom": 0, "magnetic_order": "none"}, "notes_on_the_results": {"notes": ["Its heat of solution on Sn is 0.96 eV, counted from ferromagnetic fcc Co (space group Fm-3m, lower in r²SCAN+rVV10 than its usual form). That is for the growth of the host that favours the solute most, with a chemical potential, counted from the element at 0 K, of −0.49 eV for Sn, in equilibrium with solid Sn₄Te₅ (structure by analogy). The heat would be 2.34 eV on Te, in the growth that favours each. So those differences needn't be site preferences. The Co prefers the site of Sn to that of Te by 1.88 eV where the host is grown poorest in Sn, and the site of Sn to that of Te by 0.89 eV where it is poorest in Te. At saturation the heat on Sn is 1.23 eV, with chemical potentials, counted from the elements at 0 K, of −0.11 eV for Co and −0.33 eV for Sn, in equilibrium with solid Co₂Sn₃Te₃ from the Materials Project and solid CoTe₂ from the Materials Project. The higher the heat at saturation, the less dissolves. r²SCAN puts the magnetic metal Co too low in energy beside many of its compounds, so a heat that is counted from it may be some tenths of an eV too high, above all where the solute loses its moment.", "With the Co on Sn, relaxing moves the nearest atoms: 6 Te by between 0.23 Å inwards and 0.01 Å outwards. The Co ends 0.63 Å off the site, and as nearest neighbours has 3 Te at 2.63 Å. By the cell's stress and the host's bulk modulus, each atom of Co would shrink the crystal by 18.8 Å³, or 59% of a mean atom's volume. For the fixed cell's strain, 0.02 eV has been taken off its energy there. The solute is set against the supercell relaxed without it, which lies 0.04 eV under the undistorted crystal. The Co has a moment of 2.19 μB. A real solute's may fluctuate or be screened, which this calculation can't show, and its size and heat depend on it. The cell has a net moment of 2.70 μB, along the solute's.", "With the Co on Te, a check fails. It seems to shift the Fermi level of so small a supercell, which can make its energy far too high. That bears only on a much dearer site's figure.", "No site between the atoms was calculated. Each cell was relaxed again after the Co had been pushed 0.3 Å off its place, so that no symmetry could hold it. That lowered the cell's energy by 0.11 eV for the lone Co on Sn, and the results above are for that form. That relaxation also gained 0.06 eV for the lone Co on Te, but a later run or check failed there, so the results above leave that out. A lower form may still have been missed. Zero-point motion and the entropy of vibrations are left out.", "Only the neutral solute was calculated. The host's bands only touch or overlap slightly, so the real crystal may have a gap, and a charged solute may then cost less.", "The remaining notes are on the crystal's structure and ground state.", "The ground state's bands, in r²SCAN+rVV10, touch or overlap only slightly, and that functional can close a real gap."]}, "run_times": {"this_property": ["Choice of a supercell: 4 s on 16 vCPUs (AMD EPYC).", "r²SCAN+rVV10 single point (2 atoms, 864 k-points): 3 s on 4 vCPUs (Intel Xeon 6975P-C).", "r²SCAN+rVV10 single point, 2 runs (2 atoms, 864 k-points): 5 to 7 s each on 4 vCPUs (AMD EPYC).", "r²SCAN+rVV10 single point, 10 runs (64 atoms): from 53 s (2×2×2 k-mesh, spin-polarised) to 5.1 min (3×3×3 k-mesh, spin-polarised) on 16 vCPUs (AMD EPYC), summing to 22 min.", "r²SCAN+rVV10 relaxation in a fixed cell, 14 runs (64 atoms, 2×2×2 k-mesh): from 23 s (3 steps) to 9.6 min (spin-polarised, 18 steps) on 16 vCPUs (AMD EPYC), summing to 52 min.", "r²SCAN+rVV10 relaxation in a fixed cell (64 atoms, 2×2×2 k-mesh, spin-polarised, 4 steps): 9.5 min on 16 vCPUs (AMD EPYC).", "r²SCAN+rVV10 single point (64 atoms, 3×3×3 k-mesh, spin-polarised): 4.1 min on 16 vCPUs (AMD EPYC).", "Together these used 23 vCPU-hours.", "Its runs, timed or not, include those on the perfect crystal, but not any shared ones behind its elements' energies and its competing phases."]}}